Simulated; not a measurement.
{"formula": "BiWO4F", "space_group": "C2/m", "property": "refractive index and optical absorption", "method": {"name": "r²SCAN by independent particles, moved to HSE06's gap, without excitons, local fields, phonons or spin–orbit coupling", "program": "dft", "known_error": "In our tests on 54 crystals with direct gaps over 1.2 eV, it missed the refractive index measured below the gap by 3% on average, while Abbe numbers were about a quarter too high, and absorption near the edge was often only half the measured."}, "notes": ["If p, d or f levels of Bi and W form a band edge, spin–orbit coupling mixes them, which can shrink the spread between polarisations.", "The onsets share the error of HSE06's gap. In our tests on 35 oxides of early transition metals to which it gave over 4 eV, HSE06's gap was always wider than the measured one, mostly an edge of absorption, by 1.0 eV on average.", "Coordinates of k are in the reciprocal axes of the conventional cell.", "The remaining notes are on the crystal's structure and ground state.", "With spin–orbit coupling a gap in r²SCAN is usually too narrow, so it needn't be nearer the real one than the gap without."], "caution": "Some of these results are doubtful; see the notes after them.", "structure": {"cell": {"a": 9.812, "b": 7.468, "c": 7.184, "beta": 107.96}, "sites": [["Bi", "4i", 0.2009, 0, 0.1318], ["W", "4i", 0.3493, 0, 0.7108], ["O", "4i", 0.25, 0, 0.4574], ["O", "4i", 0.4665, 0, 0.2572], ["O", "8j", 0.1946, 0.3103, 0.1673], ["F", "4i", 0.0105, 0, 0.8266]], "relaxed_in": "r²SCAN", "starting_structure": "a calculated one from the Alexandria database"}, "values": {"refractive_index_at_long_wavelengths": 1.9, "electronic_permittivity": 3.59, "refractive_index_at_589_nm": 1.94, "refractive_index_at_589_nm_by_polarisation": {"at 31° from c": 1.93, "along b": 1.94, "at 49° from a": 1.94}, "birefringence_at_long_wavelengths": 0.009, "birefringence_at_589_nm": 0.01, "abbe_number": 31, "onset_of_direct_absorption_at_1_per_μm_eV": 5.51, "onset_above_band_gap_eV": 0.13, "onset_of_direct_absorption_at_10_per_μm_eV": 5.62, "direct_absorption_at_589_nm_per_μm": 0, "efficiency_of_an_ideal_solar_cell_0.5_μm_thick_by_direct_absorption_percent": 0.0}, "ground_state": {"method": "r²SCAN", "program": "dft", "energy_above_hull_meV_per_atom": 41, "magnetic_order": "none"}, "notes_on_the_results": {"notes": ["Every transition is moved up by 0.88 eV, which makes the least direct gap 5.51 eV, as in HSE06. The band gap in HSE06 is 5.38 eV, and without phonons nothing is absorbed between the two.", "The transition across r²SCAN's least direct gap, at a point near k = (0.85, 0, −0.69), is allowed: its Kane energy 2|p|²/m is 1.37 eV, as a mean over polarisations.", "Some polarisation reaches 1 per μm at 5.51 eV, and at 5.63 eV all of them do, a spread of 0.12 eV. The first polarisation lies at 25° from c and the last along b, 90° apart.", "Up to 13 eV, the mean ε₂, smoothed by 0.1 eV, has peaks of 6.4 at 6.9 eV and 5.5 at 9.4 eV.", "Spin–orbit coupling, which is left out, narrows the least direct gap by 0.63 eV, and may move the onsets by as much.", "The remaining notes are on the crystal's structure and ground state.", "Without spin–orbit coupling, a wide gap in r²SCAN of an oxide of Bi is typically within about 10% of the measured edge of absorption."]}, "run_times": {"this_property": ["HSE06 single point with band energies (14 atoms, 3×3×3 k-mesh, bands at 8 k-points): 16 s on 16 vCPUs (AMD EPYC).", "r²SCAN single point with independent-particle optics (14 atoms, 75 k-points, 120 bands, k·p interpolation between the k-points): 66 s on 4 vCPUs (AMD EPYC).", "r²SCAN single point with independent-particle optics (14 atoms, 75 k-points, 1 k-point for the optics, 41 empty bands): 17 s on 4 vCPUs (AMD EPYC).", "Together these used 9.8 vCPU-minutes."]}}